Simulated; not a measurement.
{"formula": "Ta3Ir4Ga", "space_group": "Pmmm", "property": "electric field gradients and quadrupole couplings", "method": {"name": "r²SCAN", "program": "dft", "known_error": "These runs use's own PAW data, which differ from the ground state's."}, "notes": ["The gradients are for atoms at rest. Vzz is the tensor's principal value of largest size. A coupling is the size of eQVzz/h, for the isotope's tabulated quadrupole moment Q (Stone, IAEA, INDC(NDS)-0833, 2021). A site's number counts its element's sites in the structure's order.", "Spin–orbit coupling is left out, which can move the gradients at and beside Ta and Ir. In our tests it moved some heavy elements' by next to nothing, and Bi's in Bi₂Se₃ by over half."], "caution": "Some of these results are doubtful; see the notes after them.", "values": {"sites": {"Ta1": {"Vzz_1e21_V_per_m2": 3.49, "asymmetry": 0.11, "isotope": "181Ta", "quadrupole_coupling_size_MHz": 267, "highest_NQR_line_MHz": 57.2}, "Ta2": {"Vzz_1e21_V_per_m2": 4.6, "asymmetry": 0.68, "isotope": "181Ta", "quadrupole_coupling_size_MHz": 353, "highest_NQR_line_MHz": 71.9}, "Ir1": {"Vzz_1e21_V_per_m2": 5.31, "asymmetry": 0.41, "Vzz_axis": "along c (towards a neighbouring Ir)", "isotope": "191Ir", "quadrupole_coupling_size_MHz": 105, "highest_NQR_line_MHz": 53.8}, "Ir2": {"Vzz_1e21_V_per_m2": 15.7, "asymmetry": 0.03, "Vzz_axis": "along b", "isotope": "191Ir", "quadrupole_coupling_size_MHz": 309, "highest_NQR_line_MHz": 155}, "Ga": {"Vzz_1e21_V_per_m2": 5.72, "asymmetry": 0.62, "isotope": "69Ga", "quadrupole_coupling_size_MHz": 23.6, "highest_NQR_line_MHz": 12.6}}}, "structure": {"cell": {"a": 2.859, "b": 3.755, "c": 11.525}, "sites": [["Ta", "1a", 0, 0, 0], ["Ta", "2q", 0, 0, 0.2558], ["Ir", "2t", 0.5, 0.5, 0.1253], ["Ir", "2t", 0.5, 0.5, 0.3797], ["Ga", "1c", 0, 0, 0.5]], "relaxed_in": "r²SCAN", "starting_structure": "a calculated one from the Alexandria database"}, "ground_state": {"method": "r²SCAN", "program": "dft", "energy_above_hull_meV_per_atom": 70, "magnetic_order": "none"}, "notes_on_the_results": {"notes": ["By Löwdin's projections in the DFT code, Ir1's d orbitals hold 7.91 electrons, and dxy + dx²−y² − (dxz + dyz)/2 − dz² is +0.02, with z along the axis of Vzz; Ir2's d orbitals hold 7.99 electrons, and dxy + dx²−y² − (dxz + dyz)/2 − dz² is −0.01, with z along the axis of Vzz. These counts move charge from anions to cations, so they compare only between sites with like neighbours, and to about 0.03 electron. A positive imbalance makes Vzz more positive, but uneven p orbitals, which aren't counted, often outweigh it.", "The gradient at Ir1 and Ir2 is less sure than the known error says.", "At Ta1, Ta2 and Ga, a coarser mesh of k-points may change the gradient by up to a quarter, or by 0.04 × 10²¹ V/m² where it is small."]}, "run_times": {"this_property": ["r²SCAN single point with electric field gradients (8 atoms, 3,000 k-points): 94 s on 4 vCPUs (Intel Xeon).", "r²SCAN single point with electric field gradients on a coarser k-mesh as a check (8 atoms, 1,440 k-points): 75 s on 4 vCPUs (Intel Xeon).", "r²SCAN single point (8 atoms, 648 k-points): 60 s on 4 vCPUs (Intel Xeon).", "Together these used 15 vCPU-minutes."]}}